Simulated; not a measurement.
{"formula": "LuAl3", "space_group": "Pm-3m", "property": "Seebeck coefficient against doping and temperature", "of": {"carriers": "holes"}, "method": {"name": "Boltzmann equation at a constant relaxation time, on r²SCAN's bands with spin–orbit coupling", "program": "The DFT code and BoltzTraP2 26.3.1", "known_error": "In our tests on six undoped semimetals at 300 K, it had the wrong sign in four, and missed the measured coefficients by 9 to 177 μV/K. In later tests with the DFT code on ScAs and WSi₂, whose bands overlap by over 1 eV, it had the right signs, and missed their small coefficients by up to 7 μV/K. Our only test on a doped crystal whose bands overlap by over 0.1 eV in r²SCAN was Cu₃SbSe₄, which is really a semiconductor, and there it missed measured coefficients by up to 340 μV/K."}, "notes": ["Each mass is that of one parabolic band with as many holes and the same conductivity or Seebeck coefficient. Those are of the holes alone, and count the undoped crystal's own among them. The Seebeck mass is null where no such band was found.", "While one sign of carrier conducts, the coefficient depends on how the relaxation time changes with energy, and not on its length. The second set of values has scattering in proportion to the density of states, which in doped crystals missed measurements by more, nearly always falling short, and sometimes had the wrong sign. Among undoped semimetals it had the measured sign in CoSi, NbP, NbAs, TaAs and ScAs, but on r²SCAN's bands not in Fe₂VAl.", "Doping only moves the Fermi level in the static crystal's bands, which is crude at 10²¹ per cm³. Phonon drag and polarons are left out, and whether the crystal can be so doped or so heated isn't calculated."], "caution": "Some of these results are doubtful; see the notes after them.", "values": {"net_doping_per_cm3": [1e+18, 1e+19, 1e+20, 1e+21], "seebeck_coefficient_microvolt_per_K": {"300 K": [0, 0, 0, 0], "600 K": [0, 0, 0, 0], "900 K": [0, 0, 0, -1]}, "seebeck_coefficient_with_scattering_by_density_of_states_microvolt_per_K": {"300 K": [5, 5, 5, 0], "600 K": [4, 4, 3, 0], "900 K": [3, 3, 2, 0]}, "conductivity_over_relaxation_time_1e18_per_ohm_m_s": {"300 K": [780, 780, 780, 780], "600 K": [780, 780, 780, 780], "900 K": [780, 780, 780, 780]}, "undoped_seebeck_coefficient_microvolt_per_K": {"300 K": 0, "600 K": 0, "900 K": 0}, "undoped_seebeck_coefficient_with_scattering_by_density_of_states_microvolt_per_K": {"300 K": 5, "600 K": 4, "900 K": 3}, "undoped_conductivity_over_relaxation_time_1e18_per_ohm_m_s": {"300 K": 780, "600 K": 780, "900 K": 780}, "undoped_carriers_of_each_sign_per_cm3": {"300 K": 5.8e+21, "600 K": 5.8e+21, "900 K": 5.8e+21}, "fermi_level_below_the_valence_band_top_eV": {"300 K": [0.93, 0.93, 0.94, 1.0], "600 K": [0.93, 0.93, 0.94, 1.0], "900 K": [0.93, 0.93, 0.94, 1.0]}, "conductivity_mass_in_electron_masses": {"300 K": [0.39, 0.39, 0.4, 0.43], "600 K": [0.4, 0.4, 0.4, 0.44], "900 K": [0.4, 0.4, 0.41, 0.44]}, "seebeck_mass_in_electron_masses": {"300 K": [null, null, null, null], "600 K": [0.43, 0.43, 0.41, 0.32], "900 K": [0.49, 0.49, 0.48, 0.37]}, "highest_power_factor_over_relaxation_time_1e10_W_per_m_K2_s": {"300 K": 0.0087, "600 K": 0.0071}, "doping_at_that_power_factor_per_cm3": {"300 K": 4e+20, "600 K": 1e+17}, "seebeck_coefficient_at_that_power_factor_microvolt_per_K": {"300 K": 0, "600 K": 0}, "overlap_of_these_bands_eV": 3.64}, "structure": {"cell": {"a": 4.159}, "sites": [["Lu", "1a", 0, 0, 0], ["Al", "3c", 0, 0.5, 0.5]], "relaxed_in": "r²SCAN", "starting_structure": "a calculated one from the Materials Project"}, "ground_state": {"method": "r²SCAN", "program": "dft", "energy_above_hull_meV_per_atom": 0, "magnetic_order": "none"}, "notes_on_the_results": {"notes": ["The undoped crystal's own electrons and holes change the coefficient by 10 μV/K or more up to 10²¹ per cm³ at 300 K, up to 10²¹ at 600 K and up to 10²¹ at 900 K, and the second set's often at heavier doping and lower temperature too. Those values, of which some even have their sign reversed, hang on the overlap, and on giving electrons and holes the same relaxation time. r²SCAN can close a real gap. HSE06 gives these bands no gap.", "The bands have an overlap of 3.64 eV, against an overlap of 3.85 eV without spin–orbit coupling. A narrow gap or an overlap can change much with the method, and these results with it.", "Within 0.3 eV of their top, the valence bands have maxima at a point near k = (0.43, 0, 0) (6 valleys) and at a point near k = (0.5, 0.05, 0) (12 valleys, 0.02 eV lower). Here k is in the reciprocal axes of the conventional cell. Valleys with a barrier of under 15 meV between them count as one.", "BoltzTraP2 interpolated the bands from 663 k-points that symmetry leaves distinct, and misses further points in and around the overlap by about 11 meV.", "If the real crystal has a gap, even HSE06 may leave it too narrow or closed, since the structure was relaxed without one, which can move the bonds that set it.", "The undoped values hang on the overlap, and the coefficient above all on the assumption that electrons and holes have the same relaxation time.", "The highest power factor is sought among the dopings of 10¹⁷ to 10²¹ per cm³ that give the coefficient the carriers' own sign, and leave the Fermi level within 0.5 eV of the overlap. At 600 K it is still rising at one of those limits. At 900 K there is no such doping. At 300 and 600 K its coefficient is under 100 μV/K in size, so the carriers' own conduction of heat would leave a poor thermoelectric.", "The remaining notes are on the crystal's structure and ground state.", "Learned potentials relaxed some other structures of this formula and put them higher, and DFT didn't calculate them, so one may still be lower."]}, "run_times": {"this_property": ["r²SCAN+SOC single point with band energies (4 atoms, 686 k-points, bands at 28 k-points): 8 s on 4 vCPUs (AMD EPYC).", "r²SCAN+SOC single point with band energies, 3 runs (4 atoms, 686 k-points): from 7 s (bands at 158 k-points) to 9 s (bands at 255 k-points) on 16 vCPUs (AMD EPYC), summing to 24 s.", "BoltzTraP2, band interpolation and Boltzmann transport (4 atoms, 10 bands, 663 irreducible k-points): 32 s on 4 vCPUs (AMD EPYC).", "BoltzTraP2, band interpolation and search for valleys (4 atoms, 10 bands, 663 irreducible k-points): 23 s on 4 vCPUs (AMD EPYC).", "Together these used 11 vCPU-minutes."]}}